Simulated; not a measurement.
{"fragment": "Al(CH3CH(CH2)CH3)2Cl", "formula": "AlC8H18Cl", "abbreviations": {"CH3CH(CH2)CH3": "isobutyl, C4H9"}, "face": "CoAl(110)", "about": "Part of a network of reactions for the thermal atomic layer deposition of CoAl on itself. The slab was cut from the crystal at rev-vdW-DF2's lattice (a = 2.839 Å), and is 6.2 Å thick, with its lowest 50% of atoms held and Al and Co outermost. It's the face that NiAl and RhAl have lowest in rev-vdW-DF2, and its surface energy is 5% above that of CoAl's own lowest, (210), at the middle of the film's range of chemical potentials. In rev-vdW-DF2's tests of this slab with Cl, CO and an adatom, a finer k-mesh than the energies' moved an energy of adsorption by up to 0.02 eV (0.8%), a wider cell (where the site was the same) by 0.006 eV (0.3%), and more held layers by 0.04 eV (1.9%), where the percentages are of those energies' mean size. The clean slab has no moment in rev-vdW-DF2, but r²SCAN+rVV10 has a magnetic state that is 41 meV an atom lower, which isn't used.", "method": "Plane-wave PAW DFT. rev-vdW-DF2 made the structures and vibrations, from starts that learned potentials proposed, and r²SCAN+rVV10, optB88-vdW and RPBE are single points on those structures. optB88-vdW is close kin to rev-vdW-DF2, so their agreement shows little, and RPBE has no dispersion, so it binds large fragments too weakly. A star marks what is adsorbed. Each fragment is alone in its cell on a clean face, where a film that grows is crowded and rough. Energies are electronic, with no zero-point energy unless they say so. The slab is Al56Co56, with its lowest 56 atoms held, in a cell of 1.60 nm² by 25 Å, with a dipole correction. Its k-mesh is 2×2 shifted for structures and 2×2 shifted for energies, which are extrapolated from a Gaussian smearing of 0.2 eV. Each energy had a search for lower electronic states. rev-vdW-DF2's also tested for a magnet, and the other methods have spin only where it found one. Free molecules and solids were relaxed in rev-vdW-DF2 too, in cells and meshes of their own, and each method has one cutoff for them and the slab. Atoms count as bonded within 1.22 times the sum of their covalent radii plus 0.1 Å, and hollows of different stacking aren't told apart. Wavenumbers are with the slab held still, so by the reduced mass the stretch of a bond to one of its atoms is too low, by up to about half where that atom is much the lighter.", "search": "The learned potential PET-MAD relaxed 112 starts, which were made by docking it at random sites. It then tried 96 changes to the lowest. Another learned potential relaxed 144 more starts. DFT relaxed 4 of the proposed structures.", "known_errors": ["Against 9 binding energies of H, O and small molecules on Ru, Rh and Ir, derived from measurements, the mean absolute error was 0.33 eV (29% of the mean size) in rev-vdW-DF2, 0.49 (43%) in r²SCAN+rVV10, 0.33 (29%) in optB88-vdW and 0.29 (25%) in RPBE. In rev-vdW-DF2, all of them were too strong. RPBE's error is mostly that of NH₃ and two alkanes, which it binds too weakly or not at all. In rev-vdW-DF2, 7 differences between them of over 0.2 eV (0.61 on average) were 25% off, and 100% had the right sign. So rev-vdW-DF2 missed our pass mark (0.2 eV and 25%, with differences under 50% off and 85% right in sign). Trends between faces are barely tested. No measured case had a halogen, a precursor or a large ligand, or was on Mo or a compound.", "In all 26 whole reactions that were checked against tabulated enthalpies (of metal halides, carbonyls and RuO₄), all four methods put the way from the gaseous precursor to the film too far uphill, by a mean 1.6 to 1.9 eV a molecule (47% to 57% of the mean size). Their spread doesn't show this error, and how it's shared among the steps is unknown.", "A random 75 early fragments were searched again, about three times as hard and from another seed. In rev-vdW-DF2 that found a state over 0.1 eV lower (3% of a mean formation energy) in 6 of them, by at most 0.8 eV. The larger ones among them had had about 50 to 65 starts on PET-MAD, where later ones have 112."], "first_starts_that_became_something_else_on_PET-MAD": {"Al(CH3CH(CH2)CH3)2* + Cl*": 39, "Al(CH3CH(CH2)CH3)Cl* + CH3CH(CH2)CH3*": 2, "Al(CH3CH(CH2)CH3)* + CH3CH(CH2)CH3* + Cl*": 1}, "adsorption_energy_eV": {"reaction": "Al(CH3CH(CH2)CH3)2Cl(g) → Al(CH3CH(CH2)CH3)2Cl*", "rev-vdW-DF2": -2.08, "r²SCAN+rVV10": -2.32, "optB88-vdW": -2.11, "RPBE": -0.2, "range": "2.12 eV, 126% of their mean size (0.24 eV without RPBE)", "signs": "agree"}, "formation_energy_eV": {"reaction": "Al(solid) + 8 CH4(g) + HCl(g) → Al(CH3CH(CH2)CH3)2Cl* + 7.5 H2(g)", "rev-vdW-DF2": 1.93, "r²SCAN+rVV10": 2.3, "optB88-vdW": 1.66, "RPBE": 5.05, "range": "3.39 eV, 124% of their mean size (0.64 eV without RPBE)", "signs": "agree"}, "desorption": {"about": "Whole, by detailed balance with an ideal gas, assuming that every collision sticks with no barrier, on 15 sites a nm². It may react sooner. The adsorbate's atoms vibrate harmonically on a rigid slab, with imaginary modes and those under 50 cm⁻¹ raised to that, which understates the entropy of what is loosely bound.", "°C": [200, 300, 400], "rev-vdW-DF2_zero_point_change_on_adsorbing_eV": -0.08, "free_energy_of_adsorption_at_10_Pa_eV": {"rev-vdW-DF2": [-0.67, -0.38, -0.08], "r²SCAN+rVV10": [-0.91, -0.61, -0.31], "optB88-vdW": [-0.71, -0.41, -0.11]}, "log10_rate_constant_per_s": {"rev-vdW-DF2": [-3.4, 0.4, 3.1], "r²SCAN+rVV10": [-5.9, -1.6, 1.4], "optB88-vdW": [-3.8, 0.1, 2.9], "range": [2.5, 2.0, 1.7]}, "unbound_at_this_structure_or_too_weakly_bound_for_a_rate_in": ["RPBE"]}, "in_rev-vdW-DF2": {"bonded": "Al to 1 Al and 2 Co; Cl to 1 Co", "bonds_to_the_slab_Å": {"Al1–Co(s)": [2.48, 2.94], "Al1–Al(s)": [2.86], "Cl28–Co(s)": [2.32]}, "own_bonds_Å": {"Al1–C2": 2.01, "C2–C5": 1.53, "C5–C7": 1.53, "C5–C11": 1.53, "Al1–C15": 2.05, "C15–C18": 1.52, "C18–H19": 1.16, "C18–C20": 1.52, "C18–C24": 1.53, "Al1–Cl28": 2.38}, "bader_charge_e": -0.06, "bader_charges_e": {"Al1": 2.06, "C2": -0.64, "C5": 0.07, "C7": 0.02, "C11": 0.02, "C15": -0.64, "C18": 0.06, "C20": 0.01, "C24": 0.02, "Cl28": -0.7}, "work_function_eV": {"clean": 5.01, "with_it": 4.76}, "d_band_centre_of_the_bonded_atoms_when_clean_eV": -0.72, "largest_move_of_a_slab_atom_Å": 0.15, "wavenumbers_cm-1": "31 40 50 59 66 78 95 109 118 123 138 169 180 200 205 225 247 255 263 278 308 340 370 380 417 424 560 580 612 636 803 808 873 892 931 934 939 941 963 993 1037 1042 1102 1124 1134 1153 1157 1183 1209 1238 1272 1285 1340 1343 1355 1360 1371 1379 1420 1423 1425 1432 1437 1442 1443 1447 2250 2642 2860 2871 2908 2912 2916 2917 2919 2922 2966 2982 2985 2986 2989 2992 2992 2993", "poses_and_their_eV_above_it_on_the_structures_mesh": [["Al to 1 Al and 2 Co; Cl to 1 Co", 0.0], ["Al to 1 Al and 1 Co; Cl to 1 Co", 0.01]], "structure_Å": "Al1 0.00 0.00 2.13; C2 -1.47 0.57 3.38; H3 -2.15 -0.31 3.36; H4 -0.99 0.56 4.37; C5 -2.30 1.85 3.23; H6 -2.58 1.99 2.15; C7 -3.62 1.77 3.99; H8 -4.23 0.91 3.65; H9 -4.22 2.68 3.85; H10 -3.45 1.64 5.07; C11 -1.51 3.10 3.64; H12 -2.12 4.01 3.51; H13 -1.20 3.03 4.69; H14 -0.60 3.22 3.03; C15 1.24 -1.41 2.94; H16 1.15 -1.13 4.01; H17 2.29 -1.17 2.67; C18 1.03 -2.91 2.84; H19 1.09 -3.20 1.72; C20 -0.35 -3.35 3.33; H21 -0.45 -3.13 4.40; H22 -0.52 -4.42 3.17; H23 -1.16 -2.80 2.81; C24 2.14 -3.72 3.51; H25 2.00 -4.81 3.36; H26 2.15 -3.52 4.60; H27 3.13 -3.44 3.11; Cl28 1.66 1.71 2.22; Al(s) 1.41 -1.16 -0.07; Co(s) -0.90 -0.33 -0.16; Co(s) 1.44 1.33 -0.05"}, "doubts": ["Some of these results are doubtful; see the notes after them."], "notes_on_the_results": {"doubts": ["In DFT 1 of its 4 starts didn't stay whole, and the lowest of those became Al(CH3CH(CH2)CH3)2* + Cl*, so this minimum may be a high and short-lived one, whose energy is no guide to how strongly the face binds it."]}, "run_times": ["a search for a fragment's poses with the learned potential PET-MAD (140 atoms): 1,651 s on 16 vCPUs (Intel Xeon).", "relaxations with a learned potential, and not DFT (140 atoms): 46 s on one shared H100.", "rev-vdW-DF2 relaxation of a slab, 5 runs (112 to 140 atoms): 90 to 1,111 s each on 16 vCPUs (AMD EPYC, Intel Xeon).", "rev-vdW-DF2 single point on a slab, with a search for lower electronic states, 4 runs (112 to 140 atoms): 39 to 1,702 s each on 16 vCPUs (AMD EPYC).", "r²SCAN+rVV10 single point on a slab, with a search for lower electronic states, 2 runs (112 to 140 atoms): 229 to 447 s each on 16 vCPUs (AMD EPYC, Intel Xeon).", "optB88-vdW single point on a slab, with a search for lower electronic states, 2 runs (112 to 140 atoms): 59 to 92 s each on 16 vCPUs (AMD EPYC, Intel Xeon).", "RPBE single point on a slab, with a search for lower electronic states, 2 runs (112 to 140 atoms): 37 to 153 s each on 16 vCPUs (AMD EPYC, Intel Xeon).", "rev-vdW-DF2 force constants of an adsorbate by finite differences in the DFT code, 5 runs (140 atoms): 875 to 2,042 s each on 16 vCPUs (AMD EPYC, Intel Xeon)."]}